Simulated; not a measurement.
{"formula": "Ca2NiF6", "space_group": "P4_2/mnm", "property": "electric field gradients and quadrupole couplings", "method": {"name": "r²SCAN+U (U = 2.4 eV on Ni)", "program": "our DFT code", "known_error": "In our tests on 74 crystals, none a known magnet or with a U, 83 quadrupole couplings lay typically 10% from the measured ones, but small ones can be far off, and in four salts with nearly degenerate d orbitals Fe's Mössbauer splittings were mostly 1.6 to 3 times too large."}, "notes": ["The gradients are for atoms at rest. Vzz is the tensor's principal value of largest size. A coupling is the size of eQVzz/h, for the isotope's tabulated quadrupole moment Q (Stone, IAEA, INDC(NDS)-0833, 2021). A site's number counts its element's sites in the structure's order.", "The gradient at Ni is less sure than the known error says. In our repeats of gradients over 0.3 × 10²¹ V/m² that passed our other checks, our DFT code's and VASP's sizes differed by over a quarter at 17 of 48 sites of Ni and 12 of 44 of Ir, against 4% of all others.", "The gradients are those of the magnetic state, whose order, uneven filling of the orbitals or slight distortion can give a site a gradient or an asymmetry that the structure's symmetry forbids. Where it makes a site's atoms differ, the largest is given. An NQR line leaves out the hyperfine field of that order, which would split it.", "The remaining notes are on the crystal's structure and ground state.", "In our tests on five chlorides and bromides, the gap in r²SCAN with a U was up to 1.5 eV too narrow. We have tested no fluoride, whose gap may be several eV too narrow.", "r²SCAN+U can choose the wrong magnetic order, or give one to a crystal that really has none."], "caution": "The crystal's structure or ground state is in some doubt; see the notes after the results.", "structure": {"cell": {"a": 5.008, "c": 10.138}, "sites": [["Ca", "4e", 0, 0, 0.334], ["Ni", "2a", 0, 0, 0], ["F", "4f", 0.2859, 0.2859, 0], ["F", "8j", 0.3141, 0.3141, 0.3476]], "relaxed_in": "r²SCAN+U (U = 2.4 eV on Ni)", "starting_structure": "a calculated one from the Alexandria database"}, "values": {"sites": {"Ca": {"Vzz_1e21_V_per_m2": 2.33, "asymmetry": 0.16, "Vzz_axis": "at right angles to c", "isotope": "43Ca", "quadrupole_coupling_size_MHz": 2.3, "highest_NQR_line_MHz": 0.491}, "Ni": {"Vzz_1e21_V_per_m2": -0.72, "asymmetry": 0.35, "isotope": "61Ni", "quadrupole_coupling_size_MHz": 2.81, "highest_NQR_line_MHz": 1.43}, "F1": {"Vzz_1e21_V_per_m2": 6.33, "asymmetry": 0.53}, "F2": {"Vzz_1e21_V_per_m2": 5.35, "asymmetry": 0.39}}}, "ground_state": {"method": "r²SCAN+U", "program": "our DFT code", "energy_above_hull_meV_per_atom": 71, "magnetic_order": "ferromagnetic", "kind_of_order_is_decided_in_this_method": false}, "notes_on_the_results": {"notes": ["The remaining notes are on the crystal's structure and ground state.", "The magnetic order is undecided, since the lowest states are too close to rank with confidence.", "The gap depends on the order: in r²SCAN+U and on the same k-points, another state, with opposed spins and no net moment, has a gap that is 0.07 eV wider."]}, "run_times": {"this_property": ["Our DFT code, r²SCAN+U single point with electric field gradients (18 atoms, 144 k-points, spin-polarised): 41 s on 4 vCPUs (AMD EPYC)."]}}